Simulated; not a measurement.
{"material": "amorphous SiO₂/largely crystalline HfO₂ with an oxide layer of 50% Gd and 50% Sm", "family": "dipole layers between amorphous silica and largely crystalline hafnia", "design": {"dopant": "Sm", "codopant": "Gd", "share": 50}, "added_cations_1e14_per_cm2": {"Gd": 3.63, "Sm": 3.63}, "method": "Learned potentials made this structure. NEP89 quenched the two films, and PET-MAD relaxed them, and then, with every mass set to 25 u, melted the middle of the stack at 5000 K, held it at 3200 K for 4.5 ps, cooled it to 1400 K in 9 ps and then to 100 K, and relaxed it. r²SCAN in VASP at 420 eV (PAW, Γ point, dipole correction) then relaxed it for up to 12 steps, towards 0.12 eV/Å. Atoms tagged 0 stayed where the potentials put them, and those tagged 2 moved as one body. A threshold shift is the vacuum step of a blank, which is the same stack with a layer of HfO₂, less this stack's. The learned potential is poor for open 4f shells, so it melted Y in place of Gd, and only the DFT relaxation tells the two apart. There Gd is trivalent, with its 4f electrons held in the core, so their levels are left out of the gap. The learned potential is poor for open 4f shells, so it melted Y in place of Sm, and only the DFT relaxation tells the two apart. There Sm is trivalent, with its 4f electrons held in the core, so their levels are left out of the gap. Our DFT code has no PAW file of Eu, Gd or Yb with 4f in the core, so VASP calculated these cells. The undoped ones are our DFT code's.", "check_against_measurements": "This method missed its check: for six elements, differences between mean shifts were 0.32 V off, where 0.25 was allowed and predicting no change gives 0.44. That supports a large change's direction, and not its size. The other quantities are unchecked. Measured with Gd alone, in other stacks: about −0.35 V from a cap of unknown dose, though +0.11 V without the gate's silicon overlayer (Caraveo-Frescas et al., Applied Physics Letters, 2012). No measured shift was compared for Sm.", "limits": "There is no silicon channel, gate metal or fixed charge, and the layer was put at the interface by hand. The potentials have no explicit long-range electrostatics. PET-MAD's energies favour large dipoles more than r²SCAN's do, so it probably exaggerates differences between layers. The slab's free faces can set its gap. The melt's height is fixed by an assumed volume for each oxide, which the added thickness mostly repeats.", "note": "This is one small glass. Its step scatters from glass to glass by 0.6 to 1.2 V, depending on the layer, so only the mean of many is a prediction. A state's shares are of its weight inside VASP's PAW spheres, and another division would give other shares.", "caution": "Some of these results are doubtful; see the notes after them.", "zero_of_the_shifts": "The blank only adds HfO₂ to HfO₂, which should shift nothing, yet its vacuum step lies 0.26 ± 0.05 V from that of the stack with no layer, for an unknown cause. So the zero of these shifts is unsure by about that much, and those from the blank were mostly more negative than the measured ones.", "threshold_shift_of_all_cells_V": {"mean": -0.564, "standard_error": 0.083, "cells": 127, "mean_from_the_stack_with_no_layer": -0.296}, "r2SCAN": {"vacuum_step_hafnia_less_silica_eV": -0.906, "slab_gap_eV": 4.453, "highest_filled_state_shares": {"O": 0.93, "Si": 0.0, "Hf": 0.06, "Gd": 0.01, "Sm": 0.0}, "lowest_empty_state_shares": {"O": 0.16, "Si": 0.0, "Hf": 0.78, "Gd": 0.05, "Sm": 0.01}, "threshold_shift_V": -0.653, "largest_force_left_eV_per_angstrom": 0.137, "dopants": {"Gd": {"effective_coordination_number": 5.06, "oxygen_bond_angstrom": 2.276, "share_of_its_oxygens_on_Si": 0.5, "share_of_its_oxygens_on_Hf": 0.55}, "Sm": {"effective_coordination_number": 5.26, "oxygen_bond_angstrom": 2.309, "share_of_its_oxygens_on_Si": 0.45, "share_of_its_oxygens_on_Hf": 0.6}}, "Si_O_Si_bridges": 40, "oxygens_on_one_Si": 16, "O_O_bonds": 0}, "structure_from_the_learned_potentials": {"cell_angstrom": [10.5, 10.5, 29.0], "elements": "O O Si O O O O Si Si O O Si O O O Si O O Si Si Si O O Si O O O Si O O Si Si O O O O O Si Si O O O Si Si O O Si O O Si O O O O O O O O O Si O Si Si O O O O Si Si O O Si O Hf O Hf O Hf Hf O O Hf Hf O O O O Hf O O O O O O O Hf O Hf O Hf O Hf O O Hf O O Hf O O O Hf O Hf O O O O O Hf O O O Hf O O O O Hf Hf O Hf Hf Hf O O O Hf O O O O O Hf O Gd O O Sm Gd Sm Gd Sm O O O O O O O Gd O Sm O", "tags": "01110100010100111001001000001100110001001010111011101010000110101111011111221112112122221122211211111212211122222222111112111212122112122221122211111111111111111111", "positions_angstrom": [[2.293, 9.936, 7.044], [8.219, 8.903, 12.544], [4.36, 2.197, 13.58], [3.698, 3.91, 10.959], [10.026, 10.475, 7.249], [6.795, 6.693, 12.776], [7.614, 9.796, 5.94], [3.198, 8.731, 6.449], [0.568, 2.601, 8.517], [2.102, 0.788, 11.132], [9.346, 1.275, 5.152], [2.624, 10.064, 10.223], [1.461, 1.271, 8.524], [9.196, 4.045, 5.283], [10.201, 0.132, 12.768], [6.976, 5.94, 9.504], [4.911, 1.358, 14.885], [6.15, 9.936, 8.096], [1.002, 10.329, 7.943], [8.818, 10.178, 13.397], [3.392, 6.002, 7.326], [3.493, 7.612, 7.602], [2.783, 1.974, 13.341], [0.441, 7.893, 5.649], [5.853, 1.203, 6.134], [0.282, 7.858, 7.291], [1.754, 5.787, 7.392], [6.083, 5.442, 6.591], [7.408, 7.306, 10.3], [6.487, 0.302, 10.601], [0.398, 6.431, 8.101], [9.341, 2.633, 6.073], [8.027, 3.388, 11.673], [4.06, 0.054, 9.554], [2.081, 8.043, 5.377], [0.166, 2.857, 6.975], [4.703, 9.292, 5.968], [4.15, 5.017, 9.916], [6.062, 10.117, 6.479], [10.09, 9.16, 5.068], [5.415, 9.614, 12.765], [6.029, 2.026, 8.595], [1.246, 5.369, 16.573], [9.2, 10.286, 5.844], [1.398, 9.469, 9.303], [1.506, 3.638, 9.263], [2.967, 7.207, 11.656], [9.614, 5.577, 7.505], [9.371, 6.738, 11.932], [6.19, 0.397, 12.2], [9.7, 2.605, 9.533], [6.267, 6.156, 8.034], [5.304, 1.768, 12.319], [4.55, 5.86, 6.124], [2.762, 8.843, 11.37], [10.116, 6.56, 5.137], [7.469, 5.895, 5.818], [5.995, 3.833, 6.595], [8.076, 2.392, 7.052], [5.634, 0.497, 9.232], [3.524, 6.493, 10.306], [9.087, 5.544, 5.929], [9.008, 3.759, 10.483], [3.85, 4.76, 8.295], [10.394, 4.475, 11.234], [8.235, 4.908, 9.585], [5.768, 5.171, 10.322], [0.14, 6.109, 11.204], [6.465, 2.39, 7.077], [7.491, 0.703, 13.204], [0.311, 6.604, 9.672], [7.896, 7.451, 11.903], [4.486, 4.509, 18.22], [8.048, 0.144, 19.472], [4.569, 0.459, 21.923], [8.061, 1.721, 23.502], [1.399, 4.555, 18.055], [0.966, 5.597, 19.814], [2.824, 3.004, 18.644], [6.307, 2.872, 23.93], [7.881, 2.045, 19.341], [6.1, 8.604, 17.421], [9.807, 4.306, 22.399], [4.207, 9.793, 17.913], [4.568, 5.708, 21.917], [9.814, 0.43, 23.876], [1.058, 0.464, 21.918], [4.563, 6.968, 23.499], [1.429, 6.989, 16.911], [10.168, 5.213, 16.145], [9.816, 8.121, 23.928], [8.064, 8.437, 22.115], [4.566, 8.435, 22.11], [9.848, 9.927, 20.27], [1.502, 9.38, 17.942], [4.562, 1.721, 23.502], [6.286, 9.853, 20.245], [4.445, 5.765, 19.793], [5.104, 7.383, 18.855], [6.476, 3.267, 18.687], [2.672, 1.48, 19.932], [1.058, 1.721, 23.5], [4.892, 2.074, 19.12], [1.058, 3.188, 22.109], [1.06, 6.972, 23.495], [2.827, 9.548, 20.263], [7.847, 7.781, 17.994], [10.33, 1.017, 16.552], [6.318, 0.43, 23.873], [4.561, 3.182, 22.107], [2.81, 5.679, 23.861], [9.814, 9.558, 22.402], [8.057, 5.714, 21.918], [2.809, 4.302, 22.396], [8.058, 3.187, 22.111], [1.052, 5.712, 21.915], [6.49, 2.947, 16.704], [6.82, 10.483, 17.749], [6.266, 4.729, 20.214], [4.81, 8.36, 14.219], [2.665, 6.813, 19.429], [2.811, 8.119, 23.927], [2.798, 4.402, 20.279], [4.461, 0.257, 19.806], [1.003, 1.652, 18.104], [6.312, 5.679, 23.875], [9.808, 4.61, 20.294], [6.311, 8.12, 23.932], [3.051, 7.98, 17.86], [6.317, 9.554, 22.404], [8.069, 0.463, 21.92], [1.172, 0.121, 19.588], [8.356, 4.213, 16.17], [6.31, 4.306, 22.401], [1.261, 0.55, 15.336], [9.809, 2.872, 23.928], [2.811, 0.429, 23.869], [8.063, 6.968, 23.503], [2.81, 2.87, 23.927], [10.206, 7.021, 19.24], [4.409, 7.566, 16.327], [1.063, 8.438, 22.105], [9.808, 5.68, 23.871], [2.814, 9.554, 22.402], [9.433, 10.295, 17.819], [4.482, 4.223, 15.957], [4.707, 3.764, 13.815], [8.992, 2.322, 15.942], [6.481, 4.534, 12.694], [7.013, 0.868, 15.691], [10.007, 8.169, 17.469], [1.872, 2.978, 11.259], [8.199, 6.097, 19.669], [7.799, 4.789, 17.995], [8.955, 10.164, 15.048], [3.254, 9.46, 14.549], [6.236, 9.197, 15.492], [1.507, 6.505, 11.969], [7.19, 4.742, 14.765], [2.462, 4.921, 15.664], [3.269, 0.49, 16.172], [3.354, 2.538, 16.812], [1.771, 10.458, 13.191], [3.886, 7.058, 12.957]]}, "structure_after_r2SCAN": {"cell_angstrom": [10.5, 10.5, 29.0], "elements": "O O Si O O O O Si Si O O Si O O O Si O O Si Si Si O O Si O O O Si O O Si Si O O O O O Si Si O O O Si Si O O Si O O Si O O O O O O O O O Si O Si Si O O O O Si Si O O Si O Hf O Hf O Hf Hf O O Hf Hf O O O O Hf O O O O O O O Hf O Hf O Hf O Hf O O Hf O O Hf O O O Hf O Hf O O O O O Hf O O O Hf O O O O Hf Hf O Hf Hf Hf O O O Hf O O O O O Hf O Gd O O Sm Gd Sm Gd Sm O O O O O O O Gd O Sm O", "tags": "01110100010100111001001000001100110001001010111011101010000110101111011111221112112122221122211211111212211122222222111112111212122112122221122211111111111111111111", "positions_angstrom": [[2.293, 9.936, 7.044], [7.958, 8.812, 12.544], [4.093, 2.02, 13.643], [3.707, 3.928, 11.002], [10.026, 10.475, 7.249], [6.815, 6.442, 12.607], [7.614, 9.796, 5.94], [3.198, 8.731, 6.449], [0.568, 2.601, 8.517], [2.07, 0.758, 11.084], [9.346, 1.275, 5.152], [2.614, 10.033, 10.19], [1.461, 1.271, 8.524], [9.196, 4.045, 5.283], [9.871, 0.121, 12.621], [6.968, 5.925, 9.486], [4.639, 1.076, 14.847], [6.15, 9.936, 8.096], [1.002, 10.329, 7.943], [8.552, 10.109, 13.33], [3.392, 6.002, 7.326], [3.493, 7.612, 7.602], [2.521, 1.784, 13.393], [0.441, 7.893, 5.649], [5.853, 1.203, 6.134], [0.282, 7.858, 7.291], [1.754, 5.787, 7.392], [6.083, 5.442, 6.591], [7.408, 7.303, 10.228], [6.368, 0.278, 10.625], [0.398, 6.431, 8.101], [9.341, 2.633, 6.073], [7.915, 3.273, 11.603], [4.024, 0.027, 9.496], [2.081, 8.043, 5.377], [0.166, 2.857, 6.975], [4.703, 9.292, 5.968], [4.121, 5.004, 9.897], [6.062, 10.117, 6.479], [10.09, 9.16, 5.068], [5.132, 9.526, 12.714], [6.029, 2.026, 8.595], [0.768, 5.322, 16.306], [9.2, 10.286, 5.844], [1.37, 9.445, 9.284], [1.5, 3.635, 9.295], [2.922, 7.142, 11.604], [9.614, 5.577, 7.505], [9.393, 6.838, 11.901], [5.934, 0.31, 12.191], [9.693, 2.592, 9.514], [6.267, 6.156, 8.034], [5.034, 1.673, 12.331], [4.55, 5.86, 6.124], [2.716, 8.768, 11.312], [10.116, 6.56, 5.137], [7.469, 5.895, 5.818], [5.995, 3.833, 6.595], [8.076, 2.392, 7.052], [5.602, 0.493, 9.216], [3.47, 6.467, 10.24], [9.087, 5.544, 5.929], [8.939, 3.703, 10.471], [3.85, 4.76, 8.295], [10.288, 4.458, 11.244], [8.203, 4.872, 9.568], [5.731, 5.162, 10.26], [0.093, 6.078, 11.191], [6.465, 2.39, 7.077], [7.214, 0.61, 13.205], [0.301, 6.576, 9.667], [7.841, 7.364, 11.842], [4.117, 4.41, 18.017], [7.643, 0.047, 19.317], [4.149, 0.308, 21.682], [7.641, 1.569, 23.261], [1.023, 4.488, 17.765], [0.559, 5.469, 19.563], [2.468, 2.921, 18.363], [5.887, 2.72, 23.69], [7.399, 1.938, 19.194], [5.716, 8.474, 17.334], [9.387, 4.155, 22.158], [3.835, 9.611, 17.735], [4.148, 5.557, 21.676], [9.394, 0.279, 23.635], [0.637, 0.313, 21.677], [4.143, 6.817, 23.258], [1.087, 6.925, 16.65], [9.66, 5.257, 15.987], [9.396, 7.97, 23.688], [7.644, 8.285, 21.875], [4.145, 8.284, 21.869], [9.449, 9.778, 20.048], [1.128, 9.284, 17.75], [4.141, 1.569, 23.261], [5.863, 9.719, 20.041], [4.043, 5.63, 19.598], [4.788, 7.214, 18.713], [6.036, 3.153, 18.464], [2.292, 1.365, 19.67], [0.638, 1.57, 23.26], [4.455, 1.908, 18.762], [0.638, 3.037, 21.868], [0.64, 6.82, 23.255], [2.406, 9.444, 20.038], [7.487, 7.797, 17.88], [9.955, 1.016, 16.318], [5.897, 0.279, 23.632], [4.14, 3.031, 21.866], [2.39, 5.528, 23.62], [9.393, 9.407, 22.161], [7.636, 5.563, 21.678], [2.389, 4.15, 22.156], [7.638, 3.036, 21.87], [0.632, 5.56, 21.675], [6.23, 2.803, 16.519], [6.414, 10.347, 17.64], [5.818, 4.538, 20.029], [4.522, 8.306, 14.199], [2.287, 6.684, 19.186], [2.391, 7.967, 23.686], [2.382, 4.271, 20.031], [4.043, 0.146, 19.595], [0.763, 1.544, 17.796], [5.891, 5.528, 23.634], [9.431, 4.478, 20.058], [5.891, 7.969, 23.691], [2.634, 7.861, 17.654], [5.896, 9.403, 22.164], [7.649, 0.312, 21.679], [0.769, 0.027, 19.361], [7.858, 4.165, 16.002], [5.889, 4.154, 22.16], [0.872, 0.424, 15.17], [9.388, 2.721, 23.688], [2.391, 0.278, 23.628], [7.642, 6.817, 23.262], [2.39, 2.719, 23.686], [9.871, 6.889, 18.924], [4.067, 7.267, 16.175], [0.643, 8.287, 21.864], [9.387, 5.529, 23.63], [2.394, 9.403, 22.161], [9.061, 10.386, 17.663], [4.005, 4.607, 15.733], [4.368, 3.589, 13.84], [8.673, 2.334, 15.657], [6.152, 4.342, 12.551], [6.718, 0.751, 15.641], [9.599, 8.15, 17.107], [1.827, 2.978, 11.334], [7.781, 6.071, 19.463], [7.315, 4.707, 17.81], [8.736, 10.034, 14.976], [2.928, 9.292, 14.583], [5.985, 8.964, 15.414], [1.48, 6.429, 11.948], [6.587, 4.842, 14.769], [1.881, 4.882, 15.263], [2.828, 0.5, 16.118], [2.992, 2.645, 16.499], [1.469, 10.258, 13.072], [3.85, 6.907, 12.893]]}, "notes_on_the_results": {"known_limit": "Where our DFT code holds a lanthanide's 4f shell in the core, it uses pslibrary's PAW files with an added f projector. That projector was set by agreement with VASP, so a repeat in VASP isn't wholly independent. "}, "run_times": ["melt and quench of 2 cells with the learned potential PET-MAD, 64 runs (164 atoms): 3,923 to 6,856 s each on 4 vCPUs (AMD EPYC).", "r²SCAN relaxation in VASP, 127 runs (164 atoms): 1,276 to 7,498 s each on 16 vCPUs (AMD EPYC, Intel Xeon).", "HSE06 single point in VASP, 4 runs (164 atoms): 1,474 to 2,266 s each on 16 vCPUs (AMD EPYC)."]}